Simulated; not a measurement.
{"formula": "Bi(TeO3)F", "space_group": "Pca2_1", "property": "Pockels effect", "method": {"name": "r²SCAN perturbation theory for χ⁽²⁾, the Raman tensors, the Born charges and the vibrations at Γ, in a clamped cell at 0 K and at low optical frequency", "program": "The DFT code, with our own scripts for combining those by Veithen, Gonze and Ghosez's formula", "known_error": "In our tests on ten bulk crystals with gaps over 1.5 eV in r²SCAN, a main entry was typically 16% from the measured one and 0.6 to 1.3 times it, but three or four times off against films of AlN and GaN, and other entries were rougher."}, "notes": ["r is in Voigt's notation, with x, y and z along a, b and c. Symmetry gives the entries that aren't listed, and all change sign in the inverted crystal.", "Each largest value is over all polarisations of the light and directions of the field. The field's sense, which isn't given, is the one that makes r positive, and its parts' signs follow that.", "A field E changes the refractive index n by −n³rE/2.", "Where a cation has a lone pair, as Pb, Bi and Sn can, r²SCAN can greatly overstate the polar distortion, as it did in PbTiO₃ and Sn₂P₂S₆.", "The tests that give the known error had no compound of Bi.", "The values leave out spin–orbit coupling.", "The remaining notes are on the crystal's structure and ground state.", "With spin–orbit coupling a gap in r²SCAN is usually too narrow, so it needn't be nearer the real one than the gap without."], "structure": {"cell": {"a": 6.718, "b": 7.147, "c": 7.597}, "sites": [["Bi", "4a", 0.1512, 0.1601, 0], ["Te", "4a", 0.1893, 0.6453, 0.1773], ["O", "4a", 0.0582, 0.2309, 0.7041], ["O", "4a", 0.0871, 0.4667, 0.0174], ["O", "4a", 0.2042, 0.8239, 0.5195], ["F", "4a", 0.0748, 0.1579, 0.3124]], "relaxed_in": "r²SCAN", "starting_structure": "a guess, made by putting other elements into another crystal's structure, and relaxing or resizing it with learned potentials"}, "values": {"largest_r_pm_per_V": 12.2, "largest_n3r_pm_per_V": 126, "largest_n3r_over_the_permittivity_along_the_field_pm_per_V": 2.36, "of_the_largest_r": {"light_polarised": "along a", "field": "along c", "electrons_part_pm_per_V": 0.41, "ions_part_pm_per_V": 11.7, "clamped_permittivity_along_the_field": 57.4, "vibrations_that_give_most": [{"frequency_cm-1": 35, "part_pm_per_V": 6.3, "kinetic_energy": "69% on Bi, 16% on F and 10% on Te"}, {"frequency_cm-1": 56, "part_pm_per_V": 2.85, "kinetic_energy": "44% on Te and 38% on Bi"}]}, "of_the_largest_n3r_over_the_permittivity": {"light_polarised": "along a", "field": "at θ = 47° from z and φ = −90° from x", "refractive_index": 2.18, "r_pm_per_V": 8.29, "electrons_part_pm_per_V": 0.28, "ions_part_pm_per_V": 8.01, "clamped_permittivity_along_the_field": 36.4, "vibrations_that_give_most": [{"frequency_cm-1": 35, "part_pm_per_V": 4.29, "kinetic_energy": "69% on Bi, 16% on F and 10% on Te"}, {"frequency_cm-1": 56, "part_pm_per_V": 1.94, "kinetic_energy": "44% on Te and 38% on Bi"}]}, "r_pm_per_V": {"r13": -12.2, "r23": 5.94, "r33": 5.4, "r51": -3.19, "r42": -1.5}, "electrons_parts_pm_per_V": {"r13": -0.41, "r23": -0.16, "r33": -1.23, "r51": -0.45, "r42": -0.17}, "ions_parts_pm_per_V": {"r13": -11.7, "r23": 6.1, "r33": 6.62, "r51": -2.74, "r42": -1.33}, "refractive_indices_for_light_polarised": {"along a": 2.18, "along b": 2.166, "along c": 2.09}}, "ground_state": {"method": "r²SCAN", "program": "dft", "energy_above_hull_meV_per_atom": 0, "magnetic_order": "none"}, "notes_on_the_results": {"notes": ["The electrons' response keeps r²SCAN's own gap, which is about 3.9 eV on its k-mesh, though a mesh can miss the band edges. The cell is clamped, as above its acoustic resonances, so the part that a piezoelectric strain adds is left out.", "An assumed error of 0.06 eV/Å² in the force constants could change the largest r by about 1.64 pm/V.", "The product n³r is largest for about the same light and field as r.", "An assumed error of 0.06 eV/Å² in the force constants could change the r in the largest n³r over the permittivity by about 1.12 pm/V.", "The remaining notes are on the crystal's structure and ground state.", "Without spin–orbit coupling, a wide gap in r²SCAN of an oxide of Bi is typically within about 10% of the measured edge of absorption."]}, "run_times": {"this_property": ["r²SCAN DFPT Raman tensors and χ⁽²⁾ with their ground state (24 atoms, 18 k-points, 3×3×3 k-mesh for the density and further k-points of its own for the field's response): 2.0 min on 16 vCPUs (Intel Xeon).", "r²SCAN DFPT Γ-point phonons, permittivity and Born charges with their ground state (24 atoms, 36 k-points, further k-points of its own for the field's response): 2.2 min on 16 vCPUs (Intel Xeon).", "r²SCAN DFPT Γ-point phonons with their ground state (24 atoms, 96 k-points): 4.8 min on 16 vCPUs (Intel Xeon).", "Together these used 2.4 vCPU-hours."]}}